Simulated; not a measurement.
{"film": "amorphous In–Ga–Zn oxide (In:Ga:Zn = 5:1:6)", "defect": "one added F", "series": "Added F atoms in amorphous In–Ga–Zn oxide (In:Ga:Zn = 5:1:6), from site to site", "method": "Plane-wave PAW DFT in our DFT code, at the one k-point (¼, ¼, ¼) and at the film's own fixed lattice. r²SCAN found the structures, with the middle of a smooth cutoff at 330 eV in the searches and then at 540 eV. HSE06, DD-PBE0 and HISS are single points at those structures, at 510 eV. DD-PBE0 has 1/ε∞ = 0.256 of exact exchange, by the film's calculated ε∞, and HISS is a double range-separated hybrid. An even number of electrons was relaxed without spin, and then tested for a lower magnetic state in r²SCAN, but not in the hybrids. \"HSE06, relaxed\" is no single point, but has each structure converged again in HSE06. At each charge DFT relaxed starting structures about the site. Where a first round of those gave a form of the wanted sort, with an even number of electrons, a learned potential proposed more. The lowest form of that sort was taken, which needn't be the lowest in the cell. Where hops were searched, it then settled, step by step, into any lower minimum that it reaches with its charge kept, either over less than 0.2 eV or, if that minimum is no hop away, by a way no higher than its lowest hop. The film wasn't annealed about it. Only the ion F⁻ was searched, between the film's atoms or in the place of an O that it pushes out. The first starts lay within about 3.5 Å of the chosen O, and were followed wherever they relaxed to. A formation energy has the Fermi level at the same method's conduction edge, counts F from ½F₂ at rest, and has Kumagai and Oba's correction for a charge's images. The edges are from a 2×2×2 mesh through Γ. Electrons that spread over more than a quarter of the atoms are the band's, and give no value. Atoms' charges and spins, lengths and harmonic wavenumbers are r²SCAN's, the last with all but the defect's own atoms held. A free energy adds the ideal gases, those atoms' modes and an O₂'s spin states, less the chosen O's three modes for each O of the film that those atoms include or replace, and no other change in the film's vibrations or edges. To see whether the glass itself had relaxed, each of r²SCAN's forms was undone and relaxed, which can miss a gain. A form one hop away wasn't, and may include one. It's the end of a hop that was recorded, and others may end lower. In, Ga and Zn count as bonded to O, F or N within 2.65, 2.35 and 2.5 Å, and to Cl within 0.35 more. Two anions are bonded within 2.1 Å, or 2.3 with Cl. A metal's count of O leaves out an added O₂. Its bond to O is broken or made if it passes that length by 0.15 Å on both sides. Coordinates are in Å from the middle of the defect's anions, or from the O that has most of a lone hole, as are a form's distances to the chosen site and to other forms. The film's change leaves out any atom that is added or taken out, with its bonds.", "film's_making": "The film is modelled by 7 cubic, periodic and stoichiometric cells of 162 atoms, with no surface and no hydrogen of their own. A learned potential cooled each from a melt, at 10 K/ps from 1,900 to 700 K, at no pressure. 1 more of this film's cells was dropped for beginning to crystallise. r²SCAN relaxed the cells to zero pressure, though a cube keeps a shear stress of about 1 GPa, and aged them: it put a vacancy (neutral, and +2) or a proton at each O, or a hydride beside each metal atom, relaxed, undid that and relaxed again, and kept any form that was over 0.04 eV lower with no O–O or metal–metal bond. A wider search can still find lower ones. A sputtered or ALD film isn't made so, and its structure may differ.", "known_errors": "At 30 sites of ten such defects in three compositions, r²SCAN's search was repeated with up to twice the starts and other random shakes. Of their 55 forms, 51 kept their energy within 0.05 eV. The other four differed by 0.3 to 0.5 eV (20 to 35% of r²SCAN's mean gap), two each way, so a search can miss a lower form. In cells four times as large, relaxed again in r²SCAN at the lower cutoff and with no new search, 55 formation energies moved by 0.13 eV, and 39 levels by 0.12 (root mean squares; both about 9% of that gap). Those of charged added O, of two holes and of two trapped electrons moved by up to 0.5. At the same structures, 16 r²SCAN levels differed in VASP by 0.04 eV, and 47 formation energies by 0.08 (root mean squares; 3 and 6% of that gap).", "lab_check": "No energy or level of this defect in an amorphous film was compared with a measurement, so those and their trends with composition are unchecked. In crystals, the enthalpies of making ZnF₂ and GaF₃ from their metals' oxides and F₂, with O₂ given off, were compared with measured ones, at 298 K and with r²SCAN's harmonic modes. HSE06's were 2.5% off (0.05 eV for each F; a root mean square), within our bar of 0.2 eV, r²SCAN's and DD-PBE0's 3%, and HISS's 6%. HSE06's gap of amorphous InGaZnO₄ is 21% under measured ones, and DD-PBE0's and HISS's are 8 to 9% over.", "cell": {"atoms": "In30 Ga6 Zn36 O90", "side_Å": 12.75, "film's_density_g/cm³": 6.14}, "site": "cell 4, site 81, an O that was chosen at random, apart from its cell's others", "cell's_gap_eV": {"r²SCAN": 1.13, "HSE06": 2.22, "DD-PBE0": 2.97, "HISS": 3.11, "HSE06, relaxed": 2.28}, "calculated_static_permittivity_in_the_correction": 13.6, "charges": [{"charge": "−1", "starting_structures": "45", "it_is": "a fluoride ion", "its_anions": [{"atom": "F", "its_metals_(and_how_many_O_each_has)": "Ga at 2.02 Å (4 O), In at 2.33 Å (5 O), Zn at 2.45 Å (4 O)", "Bader_charge_e": -0.81}], "from_the_chosen_site_Å": 4.86, "film's_change": {"furthest_move": "O by 0.95 Å", "move_over_0.5_Å": "2 O and 1 In", "bonds_broken": "2 In–O and 1 Zn–O", "bonds_made": "1 In–O and 1 Zn–O"}, "atoms_within_3.5_Å_xyz": "F 0.00 0.00 0.00; Ga -0.97 -0.38 -1.73; In -0.41 2.29 0.00; Zn -1.12 -1.99 0.90; O -1.74 1.37 -1.32; O -1.11 -2.14 -1.08; O 1.59 1.95 -0.91; Zn 2.18 1.39 0.83; O -2.61 -0.73 1.06; O 0.49 -0.31 -2.95; O 0.75 -2.78 1.04; O 2.75 -1.09 -1.06; O 2.59 -0.14 1.88; O -1.89 2.04 1.62; O 0.85 2.66 1.63; In 2.59 -1.94 0.81; Zn -3.19 1.12 0.17; In 2.45 0.70 -2.29", "its_own_atoms'_wavenumbers_cm⁻¹": [305, 290, 206], "formation_energy_eV": {"r²SCAN": -3.16, "HSE06": -3.11, "DD-PBE0": -3.45, "HISS": -3.72, "HSE06, relaxed": -3.13}, "of_which_the_images'_correction_in_r²SCAN_eV": 0.1, "to_add_for_a_free_energy_eV": {"against": "1 bar of F₂", "100 °C": 0.32}}], "notes": ["At charge −1, this is the form into which it settled while its hops were searched, 0.20 eV under the first search's lowest in r²SCAN.", "At charge −1, the film doesn't go back once the defect is undone, but in r²SCAN stays 0.18 eV over where it began."], "note_on_the_runs": "A run of rough relaxations has up to four, with the time of all and the steps of the longest.", "run_times": ["rough r²SCAN relaxations of a search, in our DFT code, 14 runs (162 to 163 atoms): 74 to 1,252 s each on 4 vCPUs (AMD EPYC, Intel Xeon).", "relaxations with a learned potential, and not DFT (163 atoms): 7 s on one shared H100.", "r²SCAN relaxation and single point, in our DFT code, 3 runs (162 to 163 atoms): 269 to 488 s each on 8 vCPUs (Intel Xeon).", "single points in HSE06, DD-PBE0, HISS, with the search for lower states, in our DFT code, 2 runs (163 atoms): 40 to 61 s each on one H100.", "HSE06 relaxation and single point, in our DFT code, 2 runs (163 atoms): 24 to 25 s each on one H100.", "r²SCAN force constants by finite differences, in our DFT code, 3 runs (162 to 163 atoms): 148 to 487 s each on 8 vCPUs (AMD EPYC, Intel Xeon).", "the molecule F₂ in each method, with its modes, in our DFT code (2 atoms): 209 s on 8 vCPUs (AMD EPYC 9755).", "rough r²SCAN relaxations of a search, in our DFT code (162 atoms): 12 s on one H200.", "r²SCAN relaxation and single point, in our DFT code (162 atoms): 12 s on one H200.", "single points in HSE06, DD-PBE0, HISS, with the search for lower states, in our DFT code (162 atoms): 39 s on one H200.", "HSE06 relaxation and single point, in our DFT code (162 atoms): 19 s on one H200.", "single points in r²SCAN, HSE06, DD-PBE0, HISS, with the search for lower states, in our DFT code (162 atoms): 144 s on one H200.", "single points in HSE06, with the search for lower states, in our DFT code (162 atoms): 42 s on one H200."]}